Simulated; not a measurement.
{"formula": "ZrSiTe", "space_group": "P4/nmm", "property": "Seebeck coefficient against doping and temperature", "of": {"carriers": "electrons"}, "method": {"name": "Boltzmann equation at a constant relaxation time, on r²SCAN's bands with spin–orbit coupling and without rVV10", "program": "The DFT code and BoltzTraP2 26.3.1", "known_error": "In our tests on six undoped semimetals at 300 K, it had the wrong sign in four, and missed the measured coefficients by 9 to 177 μV/K. In later tests with the DFT code on ScAs and WSi₂, whose bands overlap by over 1 eV, it had the right signs, and missed their small coefficients by up to 7 μV/K. Our only test on a doped crystal whose bands overlap by over 0.1 eV in r²SCAN was Cu₃SbSe₄, which is really a semiconductor, and there it missed measured coefficients by up to 340 μV/K. Our checks add no k-points between the lines that a note describes, so a value can occasionally be off by several times what they show, above all where many bands cross near an edge, as in a supercell."}, "notes": ["Each mass is that of one parabolic band with as many electrons and the same conductivity or Seebeck coefficient. Those are of the electrons alone, and count the undoped crystal's own among them.", "The values without an axis are for grains of all orientations side by side.", "While one sign of carrier conducts, the coefficient depends on how the relaxation time changes with energy, and not on its length. The second set of values has scattering in proportion to the density of states, which in doped crystals missed measurements by more, nearly always falling short, and sometimes had the wrong sign. Among undoped semimetals it had the measured sign in CoSi, NbP, NbAs, TaAs and ScAs, but on r²SCAN's bands not in Fe₂VAl.", "The highest power factor is sought among the dopings of 10¹⁷ to 10²¹ per cm³ that give the coefficient the carriers' own sign, and leave the Fermi level within 0.5 eV of the overlap.", "Doping only moves the Fermi level in the static crystal's bands, which is crude at 10²¹ per cm³. Phonon drag and polarons are left out, and whether the crystal can be so doped or so heated isn't calculated."], "caution": "Some of these results are doubtful; see the notes after them.", "values": {"net_doping_per_cm3": [1e+18, 1e+19, 1e+20, 1e+21], "seebeck_coefficient_microvolt_per_K": {"300 K": [-4, -4, -4, -1], "600 K": [-8, -8, -8, -4], "900 K": [-8, -8, -8, -6]}, "seebeck_coefficient_with_scattering_by_density_of_states_microvolt_per_K": {"300 K": [4, 4, 4, 5], "600 K": [8, 8, 8, 9], "900 K": [10, 10, 10, 11]}, "seebeck_coefficient_by_axis_microvolt_per_K": {"a": {"300 K": [-3, -3, -3, 0], "600 K": [-7, -7, -6, -2], "900 K": [-6, -6, -6, -4]}, "c": {"300 K": [-26, -26, -25, -15], "600 K": [-36, -36, -36, -29], "900 K": [-36, -36, -37, -37]}}, "conductivity_over_relaxation_time_1e18_per_ohm_m_s": {"300 K": [230, 230, 230, 230], "600 K": [220, 220, 220, 230], "900 K": [220, 220, 220, 230]}, "conductivity_over_relaxation_time_by_axis_1e18_per_ohm_m_s": {"a": {"300 K": [320, 320, 320, 330], "600 K": [310, 310, 320, 320], "900 K": [310, 310, 310, 320]}, "c": {"300 K": [36, 36, 37, 47], "600 K": [36, 36, 37, 46], "900 K": [37, 37, 38, 46]}}, "undoped_seebeck_coefficient_microvolt_per_K": {"300 K": -4, "600 K": -8, "900 K": -8}, "undoped_seebeck_coefficient_with_scattering_by_density_of_states_microvolt_per_K": {"300 K": 4, "600 K": 8, "900 K": 10}, "undoped_seebeck_coefficient_by_axis_microvolt_per_K": {"a": {"300 K": -3, "600 K": -7, "900 K": -6}, "c": {"300 K": -26, "600 K": -36, "900 K": -36}}, "undoped_conductivity_over_relaxation_time_1e18_per_ohm_m_s": {"300 K": 230, "600 K": 220, "900 K": 220}, "undoped_conductivity_over_relaxation_time_by_axis_1e18_per_ohm_m_s": {"a": {"300 K": 320, "600 K": 310, "900 K": 310}, "c": {"300 K": 36, "600 K": 36, "900 K": 37}}, "undoped_carriers_of_each_sign_per_cm3": {"300 K": 7.4e+20, "600 K": 7.8e+20, "900 K": 8.6e+20}, "fermi_level_above_the_conduction_band_bottom_eV": {"300 K": [0.23, 0.23, 0.24, 0.33], "600 K": [0.22, 0.22, 0.23, 0.33], "900 K": [0.22, 0.22, 0.23, 0.32]}, "conductivity_mass_in_electron_masses": {"300 K": [0.18, 0.18, 0.19, 0.26], "600 K": [0.2, 0.2, 0.2, 0.27], "900 K": [0.22, 0.23, 0.23, 0.29]}, "seebeck_mass_in_electron_masses": {"300 K": [0.71, 0.71, 0.7, 0.65], "600 K": [0.79, 0.78, 0.78, 0.72], "900 K": [0.83, 0.83, 0.82, 0.78]}, "highest_power_factor_over_relaxation_time_1e10_W_per_m_K2_s": {"300 K": null, "600 K": null, "900 K": null}, "doping_at_that_power_factor_per_cm3": {"300 K": null, "600 K": null, "900 K": null}, "seebeck_coefficient_at_that_power_factor_microvolt_per_K": {"300 K": null, "600 K": null, "900 K": null}, "overlap_of_these_bands_eV": 0.57}, "structure": {"origin_choice": 2, "cell": {"a": 3.683, "c": 9.877}, "sites": [["Zr", "2c", 0.25, 0.25, 0.2156], ["Si", "2a", 0.75, 0.25, 0], ["Te", "2c", 0.25, 0.25, 0.6485]], "relaxed_in": "r²SCAN+rVV10", "starting_structure": "a measured one from the Crystallography Open Database"}, "ground_state": {"method": "r²SCAN+rVV10", "program": "dft", "energy_above_hull_meV_per_atom": 0, "magnetic_order": "none"}, "notes_on_the_results": {"notes": ["The undoped crystal's own electrons and holes change the coefficient by 10 μV/K or more up to 10²¹ per cm³ at 300 K, up to 10²¹ at 600 K and up to 10²¹ at 900 K, and the second set's often at heavier doping and lower temperature too. Those values hang on the overlap, and on giving electrons and holes the same relaxation time. r²SCAN can close a real gap. HSE06 gives these bands no gap.", "The bands have an overlap of 0.57 eV, against an overlap of 0.65 eV without spin–orbit coupling. A narrow gap or an overlap can change much with the method, and these results with it.", "Within 0.3 eV of their bottom, the conduction bands have minima at R (2 valleys, shared by 2 bands), at a point near k = (0.45, 0.03, 0) (8 valleys, 0.02 eV higher), at a point near k = (0.4, 0.07, 0) (8 valleys, 0.04 eV higher) and at a point near k = (0.35, 0, 0.5) (4 valleys, 0.12 eV higher). Here k is in the reciprocal axes of the conventional cell. Valleys with a barrier of under 15 meV between them count as one. Where two bands cross, the interpolation can make the crossing look like a valley.", "The sums count the calculated bands' states within 1.2 eV of the band edges, with BoltzTraP2's limit on the Fermi function's argument (fd._FD_XMAX) set to 60. For the second set, our script finds the mean squared velocity at each energy in bins of 0.005 meV, on up to eight randomly shifted k-meshes.", "BoltzTraP2 interpolated the bands from 1,510 k-points that symmetry leaves distinct, and misses further points near the edges by about 4 meV. The crystal's lattice planes lie up to 9.9 Å apart, so each k-point near a band edge was put on a line of 12 across the zone, at right angles to those planes. As a check, the sums were repeated with lines of half as many, and with a Fourier series that is smoother from one line to the next, and on a coarser mesh of the interpolated bands, each time with other random shifts. That changes the given tables of Seebeck coefficients and conductivities by 3% or less, with a coefficient's size taken as at least 86 μV/K and at most 500. Any that it changes by over 5%, or doesn't give, is null, as is an axis's coefficient wherever its conductivity is. So is any mass or power factor that rests on one, or itself changes by over 10%, or whose best doping isn't settled.", "If the real crystal has a gap, even HSE06 may leave it too narrow or closed, since the structure was relaxed without one, which can move the bonds that set it.", "The undoped values hang on the overlap, and the coefficient above all on the assumption that electrons and holes have the same relaxation time. At 300, 600 and 900 K the two sets disagree even in its sign, so the bands alone don't settle it."]}, "run_times": {"this_property": ["r²SCAN single point, 2 runs (6 atoms): 6 s (72 k-points) and 11 s (726 k-points) on 4 vCPUs (AMD EPYC).", "r²SCAN single point with band energies, 3 runs (6 atoms, 324 k-points): from 10 s (bands at 25 k-points) to 12 s (bands at 164 k-points) on 4 vCPUs (AMD EPYC), summing to 33 s.", "r²SCAN single point with band energies (6 atoms, 324 k-points, bands at 495 k-points): 7 s on 16 vCPUs (AMD EPYC).", "r²SCAN+SOC single point with band energies, 4 runs (6 atoms, 384 k-points): from 9 s (bands at 40 k-points) to 24 s (bands at 256 k-points) on 16 vCPUs (AMD EPYC), summing to 75 s.", "r²SCAN+SOC single point with band energies, 4 runs (6 atoms, 384 k-points): from 46 s to 2.6 min (both of those: bands at 213 k-points) on 4 vCPUs (Intel Xeon), summing to 8.0 min.", "BoltzTraP2, band interpolation and Boltzmann transport, 4 runs (6 atoms, 7 bands): from 32 s to 75 s (both of those: 1,510 irreducible k-points) on 4 vCPUs (AMD EPYC), summing to 3.6 min.", "BoltzTraP2, band interpolation and search for valleys (6 atoms, 7 bands, 665 irreducible k-points): 17 s on 4 vCPUs (Intel Xeon).", "Together these used 73 vCPU-minutes."]}}